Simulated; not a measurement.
{"formula": "LaYIn4", "space_group": "F-43m", "property": "Bader charges", "method": {"name": "r²SCAN, with Bader's analysis of the density", "program": "our DFT code", "known_error": "In our tests on over 100 crystals, our DFT code's and VASP's mean charges of an element differed by 0.01 e in the median, and by about 0.3 e at most, in perchlorates, where our DFT code's match a calculation with all the electrons."}, "notes": ["A Bader charge is not an oxidation state: in a salt it's usually smaller, and in an alloy it also counts how the atoms share the space.", "Our own script averages the atoms' charges, and gives any maximum of the density on a bond between two like atoms of a non-metal or metalloid to those atoms.", "Electrons between the atoms, as in an electride, count as an atom's unless the density has a maximum there."], "values": {"mean_charges_e": {"La": 1.16, "Y": 1.41, "In": -0.64}, "mean_basin_volumes_Å3": {"La": 25.9, "Y": 20.2, "In": 27.8}}, "structure": {"cell": {"a": 8.573}, "sites": [["La", "4a", 0, 0, 0], ["Y", "4c", 0.25, 0.25, 0.25], ["In", "16e", 0.6249, 0.6249, 0.6249]], "relaxed_in": "r²SCAN", "starting_structure": "a calculated one from the Alexandria database"}, "ground_state": {"method": "r²SCAN", "program": "our DFT code", "energy_above_hull_meV_per_atom": 89, "magnetic_order": "none"}, "run_times": {"this_property": ["Our DFT code, r²SCAN single point with Bader charges (6 atoms, 8×8×8 k-mesh): 12 s on 4 vCPUs (Intel Xeon)."]}}